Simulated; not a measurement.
{"formula": "Sc2CoCu", "space_group": "Fm-3m", "property": "magnetocrystalline anisotropy and orbital moments", "method": {"name": "r²SCAN with spin–orbit coupling, in the projected form, by second variation, summed by tetrahedra", "program": "dft", "known_error": "On 20 ferromagnetic metals in our tests, given their measured structures and orders, it had the measured easy direction for 16 and the anisotropy constant within a factor of two for 10, but another order can reverse its sign. r²SCAN has no unique form for spins that can tilt. On 60 random magnets with small cells, in the DFT code but with smearing, older PAW data and coarser k-meshes, the spin–orbit part in its multicollinear form, which we trust less, differed from the projected form's by a median of 21%, and had the other sign for 6. In the projected form, second variation came within 10% of self-consistent runs for 56 of the 58 of those that had both."}, "notes": ["The anisotropy is for 0 K, and includes the dipolar energy. We haven't tested the orbital moments against measurements.", "The remaining notes are on the crystal's structure and ground state.", "r²SCAN puts the magnetic metals Cr, Fe and Co too low in energy beside many of their compounds, so one that has been made can seem unstable, most of all where that element is among its competing phases.", "r²SCAN can give a metal moments that are too large, or that the real one lacks, and can choose the wrong order."], "caution": "The crystal's structure or ground state is in some doubt; see the notes after the results.", "values": {"anisotropy_constant_MJ_per_m3": 0.074, "anisotropy_energy_meV_per_magnetic_atom": 0.03, "easy_axis": "c", "direction_is_clear_of_the_k_point_error": true, "orbital_moments_μB": {"spins along c": {"Co": 0.053}, "spins along a": {"Co": 0.051}}}, "structure": {"cell": {"a": 6.393}, "sites": [["Sc", "8c", 0.25, 0.25, 0.25], ["Co", "4a", 0, 0, 0], ["Cu", "4b", 0.5, 0.5, 0.5]], "relaxed_in": "r²SCAN", "starting_structure": "a calculated one from the Materials Project"}, "ground_state": {"method": "r²SCAN", "program": "dft", "energy_above_hull_meV_per_atom": 40, "magnetic_order": "antiferromagnetic"}, "notes_on_the_results": {"notes": ["In the calculated order, spins are opposed in 2/3 of the Co–Co pairs at 4.52 Å and in 1/3 at 6.39 Å. The real crystal's pattern can be another.", "Spin–orbit coupling is added to the collinear state by second variation. In r²SCAN the spin moments within atomic spheres are Co ±1.37 μB.", "The easy axis is c. Spins at right angles to it, along a, cost 0.0303 meV per magnetic atom more, so K = 0.074 MJ/m³, to within about 0.002 from the k-points and how they are summed. The order has less symmetry than the crystal, and this is for the domain whose spins are reversed by the shortest step along c and kept by that along a.", "In meV per magnetic atom, the energy along a less that along c is made of +0.0294 from spin–orbit coupling in second variation with smearing, +0.0007 from removing the smearing and +0.0002 from the dipolar fields between the atoms (without a sample's shape). Half the change in each element's spin–orbit energy is Sc −0.0040, Co +0.0288, Cu +0.0042. That splits what two elements cause together equally between them, and would add up to the first part if second order were exact.", "Orbital moments are means over a site's atoms, projected on orthogonalised (Löwdin) atomic orbitals, in second variation, and positive where parallel to the atom's spin.", "The dipolar part is summed over the spin density of the run without spin–orbit coupling. It leaves out each atom's field on itself, taking an atom to be all the points that lie nearest to it. With touching spheres as the atoms, it would be −0.0006 meV per magnetic atom, in place of +0.0002.", "In its projected form, r²SCAN sees the spin density only along the direction that is being tested, so a tilt of the spins away from that direction has no exchange field.", "The finest k-mesh has 1,176 points. The directions' energies are summed on it by tetrahedra, which have no smearing but converge more slowly with the k-mesh. The density, the spin and orbital moments and the elements' shares have a Gaussian smearing of 0.1 eV. The PAW data and the cutoff, of 561 eV, are the defaults of the DFT code.", "The remaining notes are on the crystal's structure and ground state.", "The crystal lies 40 meV per atom above another structure of this formula, one from Alexandria in space group P4/mmm.", "In its magnetic order, a distortion strains the crystal by up to 1.9%, which is averaged out in the structure that is given."]}, "run_times": {"this_property": ["r²SCAN single point (16 atoms, 147 k-points, spin-polarised): 38 s on 4 vCPUs (Intel Xeon).", "NumPy and SciPy, dipolar sum over the spin density: 13 s on 4 vCPUs (Intel Xeon).", "r²SCAN single point with force-theorem magnetic anisotropy, continued from the converged state (16 atoms, 147 k-points, 1,176-point k-mesh for the non-self-consistent bands, spin-polarised): 5.4 min on 4 vCPUs (Intel Xeon).", "Together these used 25 vCPU-minutes."]}}